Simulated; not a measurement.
{"formula": "Ba4PuN5", "space_group": "I4", "property": "magnetic ground state among collinear orders", "method": {"name": "r²SCAN", "program": "dft", "known_error": "On compounds of Ce, Yb and the actinides in our tests, it told rightly whether a magnet has a net moment or is an antiferromagnet in 29 of 41, and gave moments to 30 of 43 that have no magnetic order."}, "notes": ["The moments are spins alone, and a site's is that within a sphere whose radius is about 0.4 of its atom's shortest bond.", "A label such as N1 counts that element's sites, in the structure's order.", "The values with spin–orbit coupling rest on a further run, with no atom moved and the spins started along c. All the others leave it out. A small change in an actinide's spin doesn't show that the coupling matters little.", "A partly filled 5f shell has several states in r²SCAN, and a calculation can end in one that is up to 0.1 eV per atom above the lowest, with another gap and another ranking of the magnetic orders.", "The moments on plutonium are the spins alone, without the orbital moment, which opposes the spin and is usually as large or larger. The real moments on plutonium, and their order, may be quite different, or they may vanish.", "r²SCAN puts the filled 5f levels of plutonium too high and the empty ones too low, so the real gap may be much wider than r²SCAN's.", "The ground state's two gaps alone don't show whether spin–orbit coupling has inverted the bands.", "With spin–orbit coupling a gap in r²SCAN is usually too narrow, unless the bands are inverted, so it needn't be nearer the real one than the gap without."], "caution": "Some of these results are doubtful; see the notes after them.", "structure": {"cell": {"a": 8.529, "c": 5.565}, "sites": [["Ba", "8c", 0.1027, 0.2948, 0], ["Pu", "2a", 0, 0, 0.4856], ["N", "2a", 0, 0, 0.0953], ["N", "8c", 0.0792, 0.2268, 0.5004]], "relaxed_in": "r²SCAN", "starting_structure": "a calculated one from the Alexandria database"}, "values": {"magnetic_order": "antiferromagnetic", "kind_of_order_is_decided_in_this_method": true, "net_moment_μB_per_formula_unit": 0.0, "site_moments_μB": {"Pu": [1.35, -1.35], "N1": [0.03, -0.03], "N2": [0.09, -0.09]}, "with_spin_orbit": {"sizes_of_spin_moments_μB": {"Pu": 1.19}}, "without_it_on_the_same_k_points": {"sizes_of_spin_moments_μB": {"Pu": 1.35}}, "list_of_orders": [{"order": "the ground state's order (spins opposed in all of the Pu–Pu pairs at 5.57 Å and half at 6.64 Å)", "energy_meV_per_magnetic_atom": -5.9}, {"order": "spins opposed in none of the Pu–Pu pairs at 5.57 Å and half at 6.64 Å", "energy_meV_per_magnetic_atom": -0.5}, {"order": "parallel spins", "energy_meV_per_magnetic_atom": 0}, {"order": "spins opposed in none of the Pu–Pu pairs at 5.57 Å and all at 6.64 Å", "energy_meV_per_magnetic_atom": 0.8}]}, "ground_state": {"method": "r²SCAN", "program": "dft", "energy_above_hull_meV_per_atom": 30}, "notes_on_the_results": {"notes": ["By their coarse meshes of k-points, the list's energies can be several meV off.", "Spins are opposed in all of the Pu–Pu pairs at 5.57 Å and in half at 6.64 Å. The spins form alternating (101) layers, 4.7 Å apart.", "This is the lowest state found from five collinear starts. The list's distances and energies, per Pu, are from rougher runs with fewer k-points, on the structure relaxed from parallel spins. With the full k-points, and relaxed only where that promised a gain, this state lies 5.8 meV per Pu below parallel spins. Relaxing this order promised next to no gain, so its structure is the one to which the parallel start relaxed. The list leaves out the state without moments, which lies at +665."]}}